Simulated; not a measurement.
{"formula": "Sc5Pb3", "space_group": "P6_3/mcm", "property": "relaxed structure and ground state", "method": {"name": "PBEsol", "program": "dft", "in_general": "The crystal is relaxed with density functional theory in a plane-wave PAW code, using PBEsol, a GGA functional, with spin. DFT starts from a learned potential's guess (PET-MAD or PET-OMat) where that lies near the starting structure, and from the starting structure too where the guess goes far. A few collinear magnetic orders are tried wherever a moment survives, and the relaxation keeps the starting symmetry unless such an order lowers it. All this is at 0 K, for perfectly ordered crystals, without zero-point energy, spin–orbit coupling, a Hubbard U or long-range dispersion forces."}, "structure": {"cell": {"a": 8.447, "c": 6.102}, "sites": [["Sc", "4d", "1/3", "2/3", 0], ["Sc", "6g", 0.2351, 0, 0.25], ["Pb", "6g", 0.6061, 0, 0.25]], "relaxed_in": "PBEsol", "starting_structure": "a measured one from the Crystallography Open Database", "before_relaxation": {"space_group": "P6_3/mcm", "cell": {"a": 8.467, "c": 6.158}, "sites": [["Sc", "4d", "1/3", "2/3", 0], ["Sc", "6g", 0.24, 0, 0.25], ["Pb", "6g", 0.606, 0, 0.25]]}}, "values": {"volume_Å3_per_atom": 23.56, "density_g_per_cm3": 7.46, "formation_energy_eV_per_atom": -0.538, "band_gap_eV": 0.0, "magnetic_order": "none"}, "measured": ["Measured at an unlisted temperature: a = 8.467 Å and c = 6.158 Å (Jeitschko and Parthé, Acta Crystallographica 19, 275, 1965; COD 2310215). The relaxed volume is 1.4% smaller. In the measured cell, the relaxed fractional coordinates put every atom within 0.05 Å of its measured place."], "notes_on_the_results": {"notes": ["Relaxed Sc₅Pb₃: space group P6_3/mcm, 16 atoms in the primitive cell, 23.56 Å³ per atom, 7.46 g/cm³", "Neighbours: Sc1 has 6 Pb at 3.01 Å and 8 Sc (2 at 3.05 and 6 at 3.64 Å). Sc2 has 5 Pb (2 at 2.90, 1 at 3.13 and 2 at 3.33 Å) and 10 Sc (2 at 3.44 and 8 at 3.64 Å). Pb has 9 Sc at 2.90 to 3.33 Å and 2 Pb at 3.54 Å.", "Formation energy: −0.538 eV per atom, from hcp Sc (space group P6_3/mmc) and fcc Pb (space group Fm-3m).", "Magnetism: no moments. No lower state came from starting with parallel or opposed spins.", "Band gap (PBEsol): none, so it is a metal. The density of states at the Fermi level, averaged over about 0.1 eV, is 0.69 per eV per atom."]}, "run_times": {"this_calculation": ["The learned potential PET-MAD, first guess at the structure, which DFT may not use (16 atoms): 13 s on 4 vCPUs (AMD EPYC).", "PBEsol single point, 10 runs (16 atoms): from 7 s (150 k-points, light settings) to 62 s (150 k-points, spin-polarised, light settings) on 4 vCPUs (AMD EPYC), summing to 4.8 min.", "PBEsol single point, 2 runs (32 atoms, spin-polarised, light settings): 15 s (75 k-points) and 2.1 min (108 k-points) on 16 vCPUs (AMD EPYC).", "PBEsol relaxation (16 atoms, 150 k-points, 5 steps): 7 s on 16 vCPUs (AMD EPYC).", "PBEsol single point with band energies (16 atoms, 175 k-points, bands at 78 k-points): 11 s on 16 vCPUs (AMD EPYC).", "Together these used 63 vCPU-minutes."]}}